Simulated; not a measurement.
{"material": "amorphous Ti₇₄Hf₁₉Ba₇ oxide", "nominal_atomic_percent": {"Ba": 2.39, "Hf": 6.48, "O": 65.87, "Ti": 25.26}, "how_its_cells_were_made": "The learned potential PET-MAD-S 1.6 cooled 6 melts of about 99 atoms (starting temperature 2900 to 3700 K) at 63 to 81 K/ps, with its pressure corrected to DFT's, to 45% of their starting temperature, and then to 300 K in a few ps. VASP, in r²SCAN+rVV10 without spin, then relaxed each glass's atoms and volume at 0 K. Springs kept the hot anions from pairing. So fast a quench leaves more disorder than a real glass has, and the composition may really crystallise or unmix.", "cell": "Number 2 of 6. One cell's values scatter about the glass's.", "atoms_in_the_cell": {"Ba": 3, "Hf": 6, "O": 65, "Ti": 25}, "structure": {"method": "A learned potential's quench, last relaxed in r²SCAN+rVV10 by our DFT code.", "cubic_cell_side_angstrom": 10.603, "positions_angstrom": {"Ba": [[0.65, 7.86, 6.05], [9.78, 3.94, 7.9], [9.11, 1.35, 3.98]], "Hf": [[4.6, 1.84, 5.54], [5.95, 3.1, 2.65], [1.04, 8.81, 9.65], [4.02, 10.46, 8.35], [3.45, 5.96, 2.3], [6.66, 5.57, 10.36]], "O": [[2.08, 9.9, 8.29], [5.19, 10.29, 1.14], [0.46, 9.69, 3.06], [6.11, 3.66, 0.55], [3.13, 3.33, 5.56], [4.64, 5.27, 6.56], [4.35, 2.17, 1.6], [2.53, 0.14, 2.02], [8.66, 1.32, 7.91], [2.09, 4.37, 3.02], [5.96, 7.65, 6.33], [7.42, 0.52, 5.72], [0.19, 7.94, 0.78], [3.45, 0.68, 4.32], [3.85, 8.06, 2.28], [8.33, 4.96, 0.73], [1.64, 2.68, 0.67], [4.93, 6.52, 0.54], [7.19, 9.55, 7.78], [4.62, 3.62, 8.91], [7.35, 4.22, 8.89], [10.35, 5.46, 2.33], [5.18, 0.02, 6.63], [2.5, 8.93, 4.2], [10.06, 2.98, 1.86], [9.92, 9.42, 8.61], [6.88, 6.41, 4.1], [7.37, 1.6, 1.61], [10.12, 3.96, 4.46], [3.19, 1.37, 7.14], [9.05, 2.3, 10.16], [8.66, 7.26, 7.52], [7.82, 3.8, 3.04], [0.82, 10.56, 5.74], [5.54, 3.5, 4.66], [0.44, 0.0, 0.11], [9.34, 6.26, 5.11], [3.43, 1.1, 9.92], [7.1, 5.03, 6.2], [6.07, 2.54, 6.96], [5.97, 6.2, 8.58], [8.15, 10.11, 10.31], [0.17, 5.17, 10.51], [6.51, 8.35, 1.46], [1.68, 6.96, 2.76], [1.57, 5.3, 5.95], [1.14, 1.9, 3.81], [8.17, 7.16, 10.19], [8.07, 9.84, 2.7], [3.53, 8.27, 6.58], [2.55, 5.24, 0.63], [5.61, 9.12, 4.18], [5.1, 4.94, 2.8], [2.66, 8.69, 0.28], [4.7, 8.63, 9.13], [8.06, 8.54, 5.03], [5.79, 1.08, 9.14], [1.75, 4.17, 8.45], [3.97, 6.47, 4.38], [5.68, 1.3, 3.67], [0.75, 2.58, 6.3], [3.24, 6.18, 8.36], [0.53, 1.51, 8.7], [0.87, 7.05, 8.78], [8.66, 7.05, 2.45]], "Ti": [[1.96, 1.0, 0.45], [6.65, 9.46, 5.76], [8.33, 8.55, 8.82], [1.62, 0.12, 4.06], [1.33, 3.51, 4.67], [6.99, 0.96, 7.53], [1.37, 1.09, 7.14], [6.08, 4.32, 7.65], [7.37, 8.13, 3.1], [4.94, 2.41, 10.14], [1.73, 8.58, 2.17], [9.61, 6.53, 0.85], [4.34, 0.61, 2.56], [5.49, 5.33, 4.76], [0.97, 4.21, 1.49], [4.05, 8.25, 4.82], [9.64, 0.76, 9.48], [9.05, 5.19, 3.62], [4.65, 8.34, 0.66], [7.17, 10.33, 1.21], [2.83, 4.65, 6.95], [7.8, 6.78, 5.98], [1.82, 5.61, 9.53], [8.5, 3.13, 1.08], [4.64, 7.25, 7.8]]}}, "density": {"method": "The volume that VASP's r²SCAN+rVV10 gave after the learned potential's quench.", "known_error": "It was 4% from the measured density (root mean square) in 45 oxide glasses and dense films.", "g_per_cm3": 5.18}, "thermal_conductivity": {"method": "Calculated by the harmonic theory of Allen and Feldman, in r²SCAN+rVV10 without spin, by our plane-wave PAW DFT code. That relaxed the cell's atoms again at its volume, to 0.003 eV/Å, and found its force constants by perturbation theory, at 500 eV and Γ. They were interpolated to 4×4×4 wavevectors, with the long-ranged forces of the Born charges. A mode's diffusivity sums its couplings to the others by the heat flux, and we gave that sum's delta function a Gaussian's standard deviation of 1.2 meV, which is four spacings of the lower half of the modes. The modes have Bose–Einstein statistics, and the structure is frozen at every temperature. Anharmonicity, the long free paths of sound waves, any electrons' heat and a film's interfaces are left out.", "known_error": "It usually reads low, and it failed its check on films. For about 55 bulk oxide glasses at room temperature, it gave a median 0.8 of the measured value, and 0.65 to 1.1 for eight in ten. About a quarter of those were measured as diffusivities, which we multiplied by our own heat capacities. For 19 oxide and nitride films the median was 0.8 too, but that range was 0.5 to 1.6, and it predicted the changes between one laboratory's films no better than assuming none. In–Zn and In–Ga–Zn oxides read 0.45 to 0.75, and no oxide of Hf or Zr could be checked. Other temperatures are nearly unchecked, and the cold values can be much lower still, as Si₃N₄'s was at 100 K.", "at_300_k_w_per_m_k": 0.976, "along_x_y_and_z_at_300_k_w_per_m_k": [0.863, 1.03, 1.03], "by_temperature_w_per_m_k": {"100 K": 0.425, "150 K": 0.63, "200 K": 0.783, "250 K": 0.895, "300 K": 0.976, "400 K": 1.08, "500 K": 1.14, "600 K": 1.17}}, "dielectric_response": {"method": "Perturbation theory in r²SCAN+rVV10 by our DFT code, on a shifted 2×2×2 mesh, with the ions' part from the harmonic modes at Γ. One soft mode can dominate that part in a cell.", "known_error": "These weren't themselves checked against measurements. In 356 oxide cells both constants were a median 2% above those of a method in VASP, whose static constant erred by about 25% against measured oxides. That one was 1.6 to 1.8 times too high for five of nine films with much La or Zr, and only 0.4 to 0.6 of the four highest measured constants, those of Nb₂O₅, SrTa₂O₆, LaLuO₃ and a bismuth borate.", "electronic_dielectric_constant": 5.07, "static_dielectric_constant": 30.4, "mean_born_charges_e": {"Ba": 2.93, "Hf": 5.36, "O": -2.6, "Ti": 5.12}}, "run_times": ["r²SCAN+rVV10 relaxation, perturbation theory with a field and Allen–Feldman sums in our DFT code (99 atoms): 655 s on 16 vCPUs (AMD EPYC)."]}